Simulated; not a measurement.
{"property": "adsorption energy", "adsorbate": "BuOH", "adsorbate_name": "butanol", "adsorbate_formula": "C4H10O", "surface": "TiN(111), with a full layer of O in the places of the next N, and H on one O in three", "series": ["Adsorption of water and the alcohols, ROH, on TiN(111), with a full layer of O in the places of the next N, and H on one O in three, changing the group R", "Adsorption of butyl compounds, BuX, on TiN(111), with a full layer of O in the places of the next N, and H on one O in three, changing the head group X", "Adsorption of BuOH on the metals, nitrides and oxides that meet in selective deposition, changing the surface", "Adsorption of BuOH on TiN(111), changing how the surface is ended"], "definition": "The energy of the slab with one adsorbate, less those of the relaxed clean slab and the free adsorbate, so that a negative one means binding. It has no zero-point, thermal or spin–orbit term.", "method": "Plane-wave PAW DFT, with a dipole correction and Gaussian smearing of 0.2 eV, extrapolated to none. r²SCAN+rVV10 relaxed the slabs at a cutoff of 570 eV with a shifted 2×2 mesh, and their energies are single points with a shifted 3×3 mesh. rev-vdW-DF2 and vdW-DF2 each relaxed the lowest structure and its references again, with no search of its own (so a looser form may be lower in it) and with the slab scaled to its own lattice, at 510 eV (570 for vdW-DF2). The free adsorbate is in a box, at Γ with 0.01 eV of smearing, relaxed from a conformer that the learned potential OrbMol chose. The DFT code's cutoffs are the middle of a smooth edge, and its single points have its search for lower electronic states. The slab's runs have no spin.", "slab": "The slab was cut from the bulk crystal, with 7 atomic layers, of which 4 are Ti. The lowest 3 are held at the bulk's places. A held layer of O covers its back. Its cell has 48 Ti, 36 N, 24 O and 4 H, and one adsorbate on one side, which is 1.08 per nm².", "search": "The learned potential PET-MAD with D3 and another learned potential proposed poses from 240 starts and 48 further moves. DFT took a few steps in 10 trials, and went on to relax 4. The search was for the whole molecule, and didn't look for its reactions, whose products may lie much lower. Starts were put in contact, so a barrier may lie between the gas and a structure here.", "known_errors": "This sort of face wasn't checked against measurements. On others r²SCAN+rVV10 mostly bound small adsorbates too strongly, with mean errors of 23% for atoms, radicals and CO on bare metals, 31% for other molecules there and 41% on bare conducting compounds. Against the RPA on its own structures, on Cu, Ru, Mo and TiN, r²SCAN+rVV10 bound molecules more strongly by 0.42 eV on average (44%, in 38 cases), and atoms and radicals by 0.45 eV (12%, in 17). rev-vdW-DF2 did so by 21% and 13%. In 70 random cases, two searches that were at least as thorough as this one differed by over 0.05 eV in five (by up to 1.2 eV, or about 50%), and in a sixth only one of them found a minimum with the molecule whole. So a lower structure is missed in a few per cent or more. In 25 cases, 1.3 to 2 times the area moved the energy by 0.02 eV on average (1%), and 0.19 at most. On ten metallic faces two more held layers moved CO's and O's energies by 0.06 eV on average (2%), and by 0.13 at most.", "notes": ["The full, ordered layer is an idealised ending."], "adsorption_energy_eV": {"r²SCAN+rVV10": -0.97, "rev-vdW-DF2": -0.87, "vdW-DF2": -0.8}, "agreement": "The 3 functionals agree on the sign. They span 0.17 eV, or 18% of r²SCAN+rVV10's value.", "log10_of_the_desorption_rate_per_s": {"about": "Only an estimate, which takes the binding energy for the barrier. Its prefactor of 1e16 per second is assumed, and could be off by two or three powers of ten. Each 0.1 eV of error in the energy is about another, and r²SCAN+rVV10 mostly binds too strongly, so the true rate is probably higher, and may lie outside the range. A reaction may come first.", "150 °C": {"r²SCAN+rVV10": 4, "range_over_the_functionals": [4, 6]}, "300 °C": {"r²SCAN+rVV10": 7, "range_over_the_functionals": [7, 9]}}, "in_r²SCAN+rVV10": {"geometry": {"about": "A bond here is a distance within 0.4 Å of the sum of two covalent radii, or 0.3 Å with H.", "binding": "No atom of it is within bonding distance of the surface. It donates 1 hydrogen bond and accepts 1 hydrogen bond.", "hydrogen_bonds_ang": [{"surface O–H···O": 1.66}, {"adsorbate O–H···O": 2.0}], "height_of_its_lowest_O_over_the_outermost_O_ang": 2.31, "its_most_changed_bonds_free_and_adsorbed_ang": {"C–O": [[1.427, 1.441]], "O–H": [[0.96, 0.972]]}, "largest_move_in_the_slab_but_for_H_ang": {"Ti": 0.03}, "shortest_distance_to_its_periodic_images_ang": 5.3}, "parts_of_the_energy_eV": {"straining_the_slab": 0.1, "straining_the_adsorbate": 0.08, "between_its_periodic_images_without_the_slab": -0.01, "joining_the_two_in_those_shapes": -1.14}, "rVV10's_term_within_the_whole_eV": -0.39, "bader_charges_e": {"net_on_the_adsorbate's_atoms": 0.04, "at_its_closest_bonds_before_and_after": {"surface H (which had bonds to 1 O)": [0.61, 0.65], "adsorbate O (which had bonds to 1 C and 1 H)": [-1.12, -1.14], "adsorbate H (which had bonds to 1 O)": [0.56, 0.6], "surface O (which had bonds to 3 Ti)": [-1.23, -1.26]}}, "dipole_of_the_free_adsorbate_debye": 1.44, "work_function_clean_and_covered_eV": [3.53, 3.57], "d_band_centre_of_the_clean_site_from_the_fermi_level_eV": {"Ti": 0.76}, "other_relaxed_structures": [{"binding": "No atom of it is within bonding distance of the surface. It donates 1 hydrogen bond and accepts 1 hydrogen bond.", "energy_from_the_same_zero_eV": -0.94}], "structure": {"about": "In Å, from the slab's nearest atom, with z along the outward normal.", "cell_ang": [[10.347, 0.0, 0.0], [-5.174, 8.961, 0.0], [0.0, 0.0, 31.0]], "adsorbate": ["C 4.37 0.97 2.21", "C 3.56 -0.32 2.15", "C 2.08 -0.05 1.91", "C 1.29 -1.34 1.78", "O -0.03 -1.05 1.29", "H 4.08 1.58 3.07", "H 5.45 0.78 2.30", "H 4.20 1.59 1.32", "H 3.71 -0.88 3.08", "H 3.93 -0.96 1.35", "H 1.67 0.56 2.71", "H 1.98 0.51 0.98", "H 1.80 -2.00 1.08", "H 1.20 -1.85 2.75", "H -0.29 -1.80 0.72"], "nearest_atoms_of_the_slab": ["H 0.00 0.00 0.00", "O 0.01 -2.70 -1.03", "H 5.20 0.30 0.01", "O 2.61 -1.22 -1.07", "O 2.61 1.77 -1.05", "O 0.02 0.27 -0.96", "H 2.63 -4.25 0.02", "O 5.20 0.28 -0.95", "O -2.56 -1.22 -1.05", "O 5.19 3.26 -1.05", "O 2.61 -4.21 -0.94", "Ti 0.92 -1.27 -2.11", "O 5.19 -2.71 -1.06", "Ti -1.67 -2.64 -2.08", "Ti 3.39 0.28 -2.08", "H -2.59 -4.22 0.02", "Ti 0.92 1.83 -2.05", "Ti 3.51 -2.64 -2.07", "O -2.57 -4.21 -0.95", "Ti -1.77 0.29 -2.07", "Ti 3.51 3.19 -2.08", "Ti 0.80 -4.20 -2.08", "Ti 6.10 1.84 -2.07"]}}, "as_the_other_functionals_relaxed_it": {"rev-vdW-DF2": {"lattice_longer_by_percent": 0.1, "distance_from_its_H_to_Ti_ang": 3.08}, "vdW-DF2": {"lattice_longer_by_percent": 2.5, "distance_from_its_H_to_Ti_ang": 3.32}}, "orbital_levels_from_the_vacuum_eV": {"about": "An empty level within 1.2 eV of the vacuum is left out.", "r²SCAN+rVV10": {"free_adsorbate": {"highest_filled": -6.48}}}, "runs_below": "They are those on the slab with its adsorbate, and any that ran out of memory. The references' had like inputs, and are left out with their warnings. The first steps were stopped after six on purpose, which the DFT code can call a failure.", "run_times": ["relaxations with a learned potential, and not DFT (127 atoms): 37 s on one shared H100.", "search for poses with the learned potential PET-MAD-S 1.6.0 and D3 (127 atoms): 1,388 s on 16 vCPUs (AMD EPYC).", "r²SCAN+rVV10 first steps from several poses in the DFT code, 3 runs (127 atoms): 511 to 1,076 s each on 8 vCPUs (AMD EPYC).", "r²SCAN+rVV10 relaxation, 4 runs (127 atoms): 99 to 870 s each on 8 vCPUs (AMD EPYC).", "run in the DFT code that needed more memory, 2 runs: 444 to 743 s each on 8 vCPUs (AMD EPYC).", "r²SCAN+rVV10 single point (127 atoms): 434 s on 16 vCPUs (AMD EPYC).", "r²SCAN+rVV10 single point, 3 runs (127 atoms): 670 to 773 s each on 8 vCPUs (AMD EPYC).", "rev-vdW-DF2 relaxation (127 atoms): 280 s on 8 vCPUs (AMD EPYC).", "rev-vdW-DF2 single point (127 atoms): 136 s on 8 vCPUs (AMD EPYC).", "vdW-DF2 relaxation (127 atoms): 499 s on 8 vCPUs (AMD EPYC).", "vdW-DF2 single point (127 atoms): 108 s on 16 vCPUs (AMD EPYC)."]}